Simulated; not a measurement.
{"kind": "the pinning of a ferroelectric domain wall by a point defect", "material": "AlN", "phase": "wurtzite (P6₃mc), whose non-polar parent has flat hexagonal layers. That phase is assumed, and needn't be the stable one, nor switch in practice", "condition": "on its own relaxed lattice", "wall": "180° wall on (10-10), the zigzag inversion boundary IDB*", "defect": "In in place of Al, neutral", "site": "at (0.333, 0.667, 0) of the non-polar parent's cell", "method": "Plane-wave PAW DFT at 0 K, with no applied field and no zero-point energy, in our DFT code, whose builds are named with the runs below. The main method is r²SCAN+rVV10, on whose forces the structures were relaxed. The periodic cell has 432 sites and two walls, and is 24 Å long. Its vectors are held at the clean cell's, midway through a step. The defect repeats every 12.4 Å along the wall, one to 185 Å², and every energy is for that area. One wall was put at 4 places, 2.7 Å apart. At each, the defect began on its own site, wherever the switching had carried that, and its diffusion wasn't searched. Deep in a domain the defect lies 7.2 Å or more from either wall. Each time DFT relaxed it, the learned potential PET-MAD then relaxed 11 shaken copies, and DFT tried the lowest other forms that it found, and those from the wall's other places, if any. A wall's stated distance leaves out any slide or lean of under a fifth of a step. At its lowest place, the host's moves and any empty site count from a clean cell whose wall lies only about there, which can shift them by 0.1 Å or more. A climbing elastic band joins each place to the next. It began on the clean wall's path, and on another too where PET-MAD found a lower one from other orders of the moving rows. The wall was held flat, so that all the rows of atoms in one plane reverse together, and PET-MAD proposed the band's steps. A wall that moves row by row meets lower barriers. The values in r²SCAN, PBEsol, LDA and HSE06 are single points on the main method's structures, stretched to each one's own lattice, which tend to agree better than separate relaxations would. Our DFT code's energies are on a shifted 2×2×1 k-mesh, at a cutoff of 540 eV (510 in HSE06). Its search for lower electronic states was on for each of those points, which were closed shells, without spin.", "numerical_checks": "For 55 cases in AlN, GaN and ZnO, a cell of 1.5 or 2 times the area, with longer columns, changed 54 bindings by 0.012 eV on average (7% of their mean size, and 0.15 eV at most, though some under 0.04 eV rose by half or more), and one by 0.22 eV, or 46% (GaN's N vacancy with a charge of +3, which took another form in the wider cell). But the barrier through the defect, less the clean wall's, fell in 46 of the 47 that have one, on average by about 100% of its mean size, and in nine enough to change its sign. For three defects in PbTiO₃, at 2.25 times the area, those two changes were 27% and 87%. For six at HfO₂'s Pbca wall, at twice the area, they were 7% and 104%, and for a charged vacancy the second changed sign. At another of HfO₂'s (010) walls three bindings fell by 8 to 38%, most for a charged vacancy that had held the wall partway through a step. So barriers, and such bindings, hold only for the cell that is named. Other walls of fluorites, and the niobates, hadn't been compared so. In 16 cases VASP's bindings on the same structures differed by 4% on average. Three times as many shaken copies changed none of 15 defects in AlN, HfO₂ and PbTiO₃ by over 1 meV, but shakes can miss a lower form altogether. Only fluorites can have had such starts, and the method says if they did. ", "series": ["The 180° wall on (10-10), the zigzag inversion boundary IDB*, in AlN, on its own relaxed lattice, with a defect at (0.333, 0.667, 0) of the non-polar parent's cell, in a supercell of 432 sites, changing the defect", "The 180° wall on (10-10), the zigzag inversion boundary IDB*, in AlN, with In in place of Al, neutral, at (0.333, 0.667, 0) of the non-polar parent's cell, changing the cell's width"], "lab_check": "No measured barrier or binding energy was found, nor any directly measured wall energy, so those are unchecked. The main method met five of six marks on walls' structure and gap, which were set beforehand. At GaN's (10-10) wall one domain's Ga layers lie 7.5 pm along c from the other's N layers, against a measured 8 ± 1 (7% less), and the wall expands by 4.7 pm, against 0 ± 4, which is the miss (1.7% of the planes' spacing; Labat et al., doi:10.1021/acsnano.5b03857). That plane is lower than (11-20), as is seen. The gap there is unchanged within 0.4%, where luminescence suggests a fall of 0.55% (arXiv:1607.04036). That met its mark only barely, so small changes of a gap shouldn't be trusted. In GaN with 31% Sc, the steps between facing columns are 2% larger for the metals, and 15% smaller for N, than those imaged in a film that its authors modelled at that share (arXiv:2312.08645).", "frame": "The wall lies in the xy plane, with the domain A above it and B below, and a step moves it upwards, so that B grows. From the non-polar parent, A's cations are shifted against its anions towards +x, and B's towards −x, and at a 90° wall both towards +z as well. A row is a line of atoms along x.", "meanings": "The binding energy is how far the lowest of the wall's places lies below the defect deep in the domain that it prefers. It's about zero or negative for a defect that repels the wall. The highest climb is the largest rise from any place to a later one as the wall passes, where steps beyond those calculated are taken to have the clean barrier.", "binding_energy_eV": {"r²SCAN+rVV10": 0.01, "r²SCAN": 0.011, "PBEsol": 0.006, "LDA": 0.005, "HSE06": 0.009}, "energy_deep_in_B_less_that_deep_in_A_eV": {"r²SCAN+rVV10": 0.0, "r²SCAN": 0.0, "PBEsol": 0.0, "LDA": 0.0, "HSE06": 0.0}, "clean_wall's_barrier_eV": {"r²SCAN+rVV10": 6.034, "r²SCAN": 6.017, "PBEsol": 5.594, "LDA": 5.791, "HSE06": 5.947}, "barrier_of_the_step_through_the_defect_upwards_and_downwards_eV": {"r²SCAN+rVV10": [6.23, 6.143], "r²SCAN": [6.213, 6.132], "PBEsol": [5.767, 5.68], "LDA": [5.965, 5.882], "HSE06": [6.135, 6.06]}, "highest_climb_to_pass_the_defect_upwards_and_downwards_eV": {"r²SCAN+rVV10": [6.318, 6.308], "r²SCAN": [6.306, 6.295], "PBEsol": [5.837, 5.832], "LDA": [6.043, 6.037], "HSE06": [6.223, 6.214]}, "agreement": "Every method puts the defect's binding energy to the wall within 0.02 of zero. The methods agree on the sign of the barrier of the step through the defect, as the mean of its two directions, less the clean wall's, and span 17% of the largest value. The methods agree on the sign of the highest climb to pass the defect, in the harder direction, less the clean wall's barrier, and span 16% of the largest value.", "as_the_wall_passes": {"states": ["defect deep in A", "wall 3.6 Å below the defect", "top of band 1", "wall 0.9 Å below the defect", "top of band 2", "wall 1.8 Å above the defect", "top of band 3", "wall 4.5 Å above the defect", "defect deep in B"], "energies_eV": {"r²SCAN+rVV10": [0.0, -0.01, 6.116, 0.078, 6.308, 0.166, 6.065, 0.001, 0.0], "r²SCAN": [0.0, -0.011, 6.094, 0.082, 6.295, 0.163, 6.044, 0.002, 0.0], "PBEsol": [0.0, -0.006, 5.671, 0.065, 5.832, 0.151, 5.627, 0.001, 0.0], "LDA": [0.0, -0.006, 5.868, 0.072, 6.037, 0.155, 5.823, 0.001, 0.0], "HSE06": [0.0, -0.009, 6.014, 0.078, 6.214, 0.153, 5.972, 0.001, 0.0]}}, "in_r²SCAN+rVV10": {"clean_wall_energy_mJ_per_m2": 257, "single_domain": {"lattice_Å": {"a": 3.104, "c": 4.973}, "change_of_polarisation_as_the_wall_passes_by_Berry_phases_µC_per_cm2": 269.7}, "deep_in_A": {"In in place of Al": {"distances_to_the_nearest_counter_ions_Å": [2.09, 2.09, 2.09, 2.11, 3.05], "Bader_charge": 1.56}, "furthest_move_of_a_host_atom": "N, by 0.21 Å"}, "deep_in_B": {"In in place of Al": {"distances_to_the_nearest_counter_ions_Å": [2.09, 2.09, 2.09, 2.11, 3.05], "Bader_charge": 1.56}, "furthest_move_of_a_host_atom": "N, by 0.21 Å"}, "at_the_lowest_of_the_wall's_places": {"In in place of Al": {"distances_to_the_nearest_counter_ions_Å": [2.09, 2.09, 2.1, 2.11, 3.05], "Bader_charge": 1.56}, "furthest_move_of_a_host_atom": "N, by 0.22 Å"}}, "from_the_last_filled_level_to_the_first_empty_one_on_the_k-mesh_deep_in_A_deep_in_B_and_at_the_lowest_place_eV": {"r²SCAN+rVV10": [5.13, 5.13, 5.09], "HSE06": [5.89, 5.89, 5.86], "with_the_walls_and_no_defect": {"r²SCAN+rVV10": 5.18, "HSE06": 5.93}}, "structure_in_r²SCAN+rVV10": {"about": "The atoms within 3.9 Å of the defect at the lowest of the wall's places, in Å from it.", "atoms": ["In 0.000 0.000 0.000", "N -0.655 -1.715 0.996", "N -0.655 1.715 0.996", "N -0.667 0.000 -1.991", "N 2.110 0.000 -0.003", "N -3.049 0.000 0.003", "Al -2.525 -1.583 0.918", "Al -2.525 1.583 0.917", "Al -2.524 0.000 -1.835", "Al 2.540 -1.573 0.909", "Al 2.540 1.574 0.909", "Al -0.014 1.571 -2.706", "Al -0.014 -1.571 -2.706", "Al 2.543 0.000 -1.830", "Al 0.004 -3.146 0.014", "Al 0.004 3.146 0.014", "Al 0.001 -1.581 2.732", "Al 0.001 1.581 2.732", "N -0.596 -3.101 -1.787", "N -0.596 3.101 -1.787", "N 1.910 -1.549 -2.669", "N 1.910 1.549 -2.669", "N -0.587 0.000 3.588", "N 1.903 -3.102 0.003", "N 1.903 3.103 0.003", "N 1.903 -1.554 2.690", "N 1.903 1.555 2.690"]}, "run_times": ["r²SCAN+rVV10 relaxation of the unit cell in our DFT code, with starts or steps proposed by the learned potential PET-MAD, and its Berry phases (4 atoms): 26 s on 8 vCPUs (AMD EPYC).", "r²SCAN+rVV10 relaxations and elastic bands of a clean wall in our DFT code, with starts or steps proposed by the learned potential PET-MAD (36 atoms): 259 s on 8 vCPUs (AMD EPYC).", "r²SCAN+rVV10 single points in our DFT code, with a search for lower electronic states (36 atoms): 39 s on 8 vCPUs (AMD EPYC).", "r²SCAN+rVV10 relaxations and elastic bands of the clean wall in the defect's cell, in our DFT code, with starts or steps proposed by the learned potential PET-MAD (432 atoms): 4,038 s on 32 vCPUs (AMD EPYC).", "r²SCAN+rVV10 relaxations of the defect with the wall at one place, in our DFT code, with starts or steps proposed by the learned potential PET-MAD, 6 runs (432 atoms): 334 to 790 s each on 16 vCPUs (AMD EPYC, AMD EPYC 9755, Intel Xeon 6975P-C).", "r²SCAN+rVV10 relaxations in our DFT code, where the defect's forms at the wall's places differed, from each other's: 6 s on 16 vCPUs (AMD EPYC).", "r²SCAN+rVV10 elastic bands of one step of the wall, in our DFT code, with starts or steps proposed by the learned potential PET-MAD, 3 runs (432 atoms): 8,863 to 14,831 s each on 16 vCPUs (Intel Xeon 6975P-C, Intel Xeon Platinum 8375C, Intel Xeon Platinum 8488C).", "r²SCAN+rVV10 single points in our DFT code, with a search for lower electronic states, 2 runs (432 atoms): 626 to 1,746 s each on 16 vCPUs (AMD EPYC, Intel Xeon).", "r²SCAN relaxation of the unit cell in our DFT code, with starts or steps proposed by the learned potential PET-MAD, and its Berry phases (4 atoms): 22 s on 8 vCPUs (AMD EPYC).", "r²SCAN single points in our DFT code, with a search for lower electronic states, 2 runs (432 atoms): 438 to 1,206 s each on 16 vCPUs (AMD EPYC, Intel Xeon).", "PBEsol relaxation of the unit cell in our DFT code, with starts or steps proposed by the learned potential PET-MAD, and its Berry phases (4 atoms): 20 s on 8 vCPUs (AMD EPYC).", "PBEsol single points in our DFT code, with a search for lower electronic states, 2 runs (432 atoms): 320 to 1,414 s each on 16 vCPUs (AMD EPYC, Intel Xeon).", "LDA relaxation of the unit cell in our DFT code, with starts or steps proposed by the learned potential PET-MAD, and its Berry phases (4 atoms): 17 s on 8 vCPUs (AMD EPYC).", "LDA single points in our DFT code, with a search for lower electronic states, 2 runs (432 atoms): 318 to 777 s each on 16 vCPUs (AMD EPYC).", "HSE06 relaxation of the unit cell in our DFT code, with starts or steps proposed by the learned potential PET-MAD (4 atoms): 19 s on 8 vCPUs (AMD EPYC).", "HSE06 single points in our DFT code, with a search for lower electronic states (432 atoms): 184 s on one H200.", "HSE06 single points in our DFT code, with a search for lower electronic states (432 atoms): 336 s on one H100."]}